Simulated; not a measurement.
{"formula": "Na3Mg2SbSe6", "space_group": "C2/m", "property": "Mössbauer parameters", "of": {"nucleus": "121Sb"}, "method": {"name": "r²SCAN", "program": "dft", "known_error": "In our tests its isomer shifts missed 16 measured ones by 0.5 mm/s on average, and its quadrupole couplings missed 83 measured ones of various elements, three of them Sb's, by 10% in the median."}, "notes": ["The parameters are for atoms at rest. Velocities are for the γ ray of 37.13 keV. The coupling is eQVzz, for the ground level's tabulated quadrupole moment Q of −543 mb (Stone, IAEA, INDC(NDS)-0833, 2021).", "The isomer shift is against InSb, from the density at the nucleus by a straight line that is fitted to the measured shifts of 16 sites. In our tests that line put InSb itself at +0.47 mm/s, and not at zero. How well it ranks similar crystals hasn't been tested.", "Spin–orbit coupling is left out, which can move the gradients at and beside Sb. In our tests it moved some heavy elements' by next to nothing, and Bi's in Bi₂Se₃ by over half."], "caution": "The crystal's structure or ground state is in some doubt; see the notes after the results.", "structure": {"cell": {"a": 6.827, "b": 11.822, "c": 7.293, "beta": 108.18}, "sites": [["Na", "2a", 0, 0, 0], ["Na", "4g", 0, 0.3369, 0], ["Mg", "4h", 0, 0.1669, 0.5], ["Sb", "2d", 0, 0.5, 0.5], ["Se", "4i", 0.2471, 0, 0.715], ["Se", "8j", 0.2345, 0.3377, 0.7182]], "relaxed_in": "r²SCAN", "starting_structure": "a calculated one from the Alexandria database"}, "values": {"sites": {"Sb": {"isomer_shift_mm_per_s": 1.55, "quadrupole_coupling_mm_per_s": 0.34, "Vzz_1e21_V_per_m2": -0.77, "asymmetry": 0.37, "Vzz_axis": "at 19° to its shortest bond (to Se)"}}}, "ground_state": {"method": "r²SCAN", "program": "dft", "energy_above_hull_meV_per_atom": 7, "magnetic_order": "none"}, "notes_on_the_results": {"notes": ["By Löwdin's projections, Sb's valence shell holds 1.46 s and 2.55 p electrons, of which the p orbital along the axis of Vzz holds 0.85 electrons, and the two across it 0.85 each on average. These counts move charge from anions to cations, so they compare only between sites with like neighbours, and to about 0.03 electron. In our tests an imbalance of under 0.2 electron followed the gradient poorly. In a few test crystals an s electron was worth about −19 mm/s of shift, and a p electron +1.", "The remaining notes are on the crystal's structure and ground state.", "Without spin–orbit coupling, a narrow gap in r²SCAN of a compound of Sb, Te, Hg or Tl can be too wide as well as too narrow."]}, "run_times": {"this_property": ["r²SCAN single point with electric field gradients (12 atoms, 160 k-points): 39 s on 4 vCPUs (Intel Xeon).", "r²SCAN single point (12 atoms, 160 k-points): 63 s on 4 vCPUs (Intel Xeon).", "Together these used 6.8 vCPU-minutes."]}}